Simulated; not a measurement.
{"formula": "SrIn4S7", "space_group": "Pmmn", "property": "spin–orbit splittings at the band edges", "method": {"name": "r²SCAN with spin–orbit coupling", "program": "dft", "known_error": "In our tests on 11 semiconductors with no atom heavier than tellurium, r²SCAN's split-off energies were typically 5% under the measured ones (in Carrier and Wei, arXiv:cond-mat/0403409), while its gaps are usually too narrow, and its spin splittings have had only one test against measurement (Sakano et al., arXiv:1205.3005)."}, "notes": ["The bands, and so the gap, were made self-consistent with spin–orbit coupling, with no atom moved.", "The crystal has an inversion, which with time reversal keeps every level twofold, so no band's spins are split.", "Coordinates of k are in the reciprocal axes of the conventional cell.", "The remaining notes are on the crystal's structure and ground state.", "The gap in r²SCAN+rVV10 is typically 20 to 30% too narrow, by our tests."], "values": {"r²SCAN_gap_without_the_coupling_eV": 2.0, "r²SCAN_gap_with_the_coupling_eV": 2.0, "valence_top_at": "near k = (0.44, 0, 0)", "conduction_bottom_at": "Γ", "valence_spin_splitting_meV": 0, "valence_spin_splitting_coefficient_α_eV_Å": 0, "conduction_spin_splitting_meV": 0, "conduction_spin_splitting_coefficient_α_eV_Å": 0}, "structure": {"origin_choice": 2, "cell": {"a": 5.373, "b": 17.058, "c": 6.638}, "sites": [["Sr", "2a", 0.25, 0.25, 0.0813], ["In", "4e", 0.25, 0.5133, 0.8161], ["In", "4e", 0.25, 0.6349, 0.3502], ["S", "2b", 0.25, 0.75, 0.1309], ["S", "4e", 0.25, 0.0006, 0.199], ["S", "4e", 0.25, 0.1248, 0.7136], ["S", "4e", 0.25, 0.6514, 0.7171]], "relaxed_in": "r²SCAN+rVV10", "starting_structure": "a calculated one from the Alexandria database"}, "ground_state": {"method": "r²SCAN+rVV10", "program": "dft", "energy_above_hull_meV_per_atom": 84, "magnetic_order": "none"}, "notes_on_the_results": {"notes": ["Without the coupling, the conduction edge at Γ has three levels within 199 meV. With it, the second pair of levels there lies 95 meV higher than the first, and the third 199 meV higher. The closest fit to one threefold level has a split-off energy of under 1 meV. That doesn't count as a value, since unrelated levels can fit so small an energy by chance.", "Without the coupling, the valence edge isn't a threefold level that lies clear of the other bands, so it gets no split-off energy.", "The remaining notes are on the crystal's structure and ground state.", "The crystal's relaxation began in space group Pmn2_1 with 24 atoms in the primitive cell, and ended within 0.03 Å of the higher symmetry of space group Pmmn."]}, "run_times": {"this_property": ["r²SCAN single point (24 atoms, 18 k-points): 14 s on 4 vCPUs (AMD EPYC).", "r²SCAN single point (24 atoms, 72 k-points): 16 s on 16 vCPUs (AMD EPYC).", "r²SCAN single point with band energies, 3 runs (24 atoms, 18 k-points): from 13 s (bands at 15 k-points) to 23 s (bands at 48 k-points) on 16 vCPUs (AMD EPYC), summing to 50 s.", "r²SCAN+SOC single point with band energies (24 atoms, 18 k-points, with a search for the band edges over many further k-points): 35 s on 16 vCPUs (AMD EPYC).", "Together these used 28 vCPU-minutes."]}}